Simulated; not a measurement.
{"formula": "Ce2GeNbN5", "space_group": "Cmc2_1", "property": "electric field gradients and quadrupole couplings", "method": {"name": "r²SCAN", "program": "dft", "known_error": "These runs use the DFT code's usual PAW data, as the ground state did."}, "notes": ["The gradients are for atoms at rest. Vzz is the tensor's principal value of largest size. A coupling is the size of eQVzz/h, for the isotope's tabulated quadrupole moment Q (Stone, IAEA, INDC(NDS)-0833, 2021). A site's number counts its element's sites in the structure's order.", "Spin–orbit coupling is left out, which can move the gradients at and beside Ce. In our tests it moved some heavy elements' by next to nothing, and Bi's in Bi₂Se₃ by over half.", "The gradients are those of the magnetic state, whose order, uneven filling of the orbitals or slight distortion can give a site a gradient or an asymmetry that the structure's symmetry forbids. Where it makes a site's atoms differ, the largest is given. An NQR line leaves out the hyperfine field of that order, which would split it.", "The remaining notes are on the crystal's structure and ground state.", "r²SCAN leaves the 4f electron of trivalent Ce at the Fermi level, which can make an insulator a metal. A partly filled 4f shell has several states in r²SCAN, and a calculation can end in one that is up to 0.1 eV per atom above the lowest.", "r²SCAN can give a metal moments that are too large, or that the real one lacks, and can choose the wrong order."], "caution": "Some of these results are doubtful; see the notes after them.", "structure": {"cell": {"a": 3.214, "b": 13.874, "c": 10.427}, "sites": [["Ce", "4a", 0, 0.1214, 0], ["Ce", "4a", 0, 0.1345, 0.4415], ["Ge", "4a", 0, 0.4945, 0.243], ["Nb", "4a", 0, 0.2278, 0.7144], ["N", "4a", 0, 0.0569, 0.6771], ["N", "4a", 0, 0.2836, 0.0778], ["N", "4a", 0, 0.2943, 0.3489], ["N", "4a", 0, 0.3692, 0.7079], ["N", "4a", 0, 0.5004, 0.4211]], "relaxed_in": "r²SCAN", "starting_structure": "a calculated one from the Alexandria database"}, "values": {"sites": {"Ce1": {"Vzz_1e21_V_per_m2": null}, "Ce2": {"Vzz_1e21_V_per_m2": null}, "Ge": {"Vzz_1e21_V_per_m2": 7.72, "asymmetry": 0.21, "isotope": "73Ge", "quadrupole_coupling_size_MHz": 36.6, "highest_NQR_line_MHz": 6.07}, "Nb": {"Vzz_1e21_V_per_m2": 5.0, "asymmetry": 0.05, "Vzz_axis": "towards a neighbouring N", "isotope": "93Nb", "quadrupole_coupling_size_MHz": 38.7, "highest_NQR_line_MHz": 6.45}, "N1": {"Vzz_1e21_V_per_m2": 5.11, "asymmetry": 0.6, "isotope": "14N", "quadrupole_coupling_size_MHz": 2.52, "highest_NQR_line_MHz": 2.27}, "N2": {"Vzz_1e21_V_per_m2": 0.8, "asymmetry": 0.83, "isotope": "14N", "quadrupole_coupling_size_MHz": 0.396, "highest_NQR_line_MHz": 0.379}, "N3": {"Vzz_1e21_V_per_m2": -0.7, "asymmetry": 0.22, "isotope": "14N", "quadrupole_coupling_size_MHz": 0.348, "highest_NQR_line_MHz": 0.28}, "N4": {"Vzz_1e21_V_per_m2": -1.51, "asymmetry": 0.68, "isotope": "14N", "quadrupole_coupling_size_MHz": 0.747, "highest_NQR_line_MHz": 0.687}, "N5": {"Vzz_1e21_V_per_m2": 4.24, "asymmetry": 0.23, "isotope": "14N", "quadrupole_coupling_size_MHz": 2.1, "highest_NQR_line_MHz": 1.69}}}, "ground_state": {"method": "r²SCAN", "program": "dft", "energy_above_hull_meV_per_atom": 52, "magnetic_order": "antiferromagnetic", "kind_of_order_is_decided_in_this_method": false}, "notes_on_the_results": {"notes": ["In 10²¹ V/m², Vzz comes out as +11.1 (asymmetry 0.32) at Ce1 and −18.7 (asymmetry 0.02) at Ce2. That isn't given as a value, since the f shell may be partly filled, and this calculation can't be relied on for which of its orbitals are filled.", "Among the atoms of Nb, Vzz lies along 2 different directions.", "At Ge, N1, N2, N3, N4 and N5, a coarser mesh of k-points may change the gradient by up to a quarter, or by 0.04 × 10²¹ V/m² where it is small.", "Where the asymmetry is near 1, Vzz's sign and axis say little.", "The remaining notes are on the crystal's structure and ground state.", "The magnetic order is undecided, since the lowest states are too close to rank with confidence."]}, "run_times": {"this_property": ["r²SCAN single point with electric field gradients (18 atoms, 900 k-points, spin-polarised): 3.6 min on 16 vCPUs (Intel Xeon).", "r²SCAN single point with electric field gradients on a coarser k-mesh as a check (18 atoms, 432 k-points, spin-polarised): 5.3 min on 4 vCPUs (Intel Xeon).", "Together these used 79 vCPU-minutes."]}}